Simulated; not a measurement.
{"formula": "BaCuAmSe3", "space_group": "Cmcm", "property": "plasma frequency and Fermi velocity", "method": {"name": "r²SCAN+rVV10", "program": "The DFT code and BoltzTraP2 26.3.1", "known_error": "In our tests on 28 metals, its plasma frequencies missed the measured ones by 13% in the median and were mostly too high, most of all in the magnets Fe and FeSn, at 1.7 and 2.6 times the measured."}, "notes": ["BoltzTraP2 interpolated the bands from 306 irreducible k-points. The sums over the Fermi surface are at 300 K, without spin–orbit coupling. The plasma frequency is Drude's, unscreened. All electrons are taken to have one mean free path λ, which isn't calculated. Correlations that make electrons heavier are left out.", "In reality an actinide's 5f bands are much changed by spin–orbit coupling and by correlation, which are left out, so these figures are only a rough guide wherever those bands reach the Fermi level.", "These are the figures of the magnetic order that is given, and can change much with that order.", "The remaining notes are on the crystal's structure and ground state.", "Nearly all the compounds of Am from which the hull is built are copies of like elements' compounds, so a missing competing phase is likelier than usual.", "A partly filled 5f shell has several states in r²SCAN, and a calculation can end in one that is up to 0.1 eV per atom above the lowest, with another gap and another ranking of the magnetic orders. In our tests against measurement, r²SCAN bound trivalent americium too weakly, by about 0.8 eV for each Am atom, and tetravalent by 0.4. So it can make americium divalent where it really isn't.", "The ground state's moments on americium are the spins alone, without the orbital moments that spin–orbit coupling brings. In trivalent americium, the usual kind, the orbital moment cancels the spin, so americium may really have no moment.", "r²SCAN puts the filled 5f levels of americium too high and the empty ones too low, which can close a gap, and then makes its magnetic order unreliable.", "r²SCAN+rVV10 can give a metal moments that are too large, or that the real one lacks, and can choose the wrong order."], "caution": "The crystal's structure or ground state is in some doubt; see the notes after the results.", "values": {"plasma_frequency_eV": 1.39, "rms_fermi_velocity_1e5_m_per_s": 2.07, "resistivity_times_mean_free_path_1e-16_ohm_m2": 57.0, "lowest_plasma_frequency_eV": 0.5, "highest_plasma_frequency_eV": 1.97, "resistivity_times_mean_free_path_along_best_axis_1e-16_ohm_m2": 29.5, "resistivity_times_mean_free_path_along_worst_axis_1e-16_ohm_m2": 321, "spin_polarisation_of_current_percent": 100}, "structure": {"cell": {"a": 4.204, "b": 13.818, "c": 10.841}, "sites": [["Ba", "4c", 0, 0.2551, 0.25], ["Cu", "4c", 0, 0.5346, 0.25], ["Am", "4a", 0, 0, 0], ["Se", "4c", 0, 0.9358, 0.25], ["Se", "8f", 0, 0.3619, 0.5669]], "relaxed_in": "r²SCAN+rVV10", "starting_structure": "a guess, made by putting other elements into another crystal's structure, with its cell estimated from like compounds, by learned potentials and a fit to DFT's volumes"}, "ground_state": {"method": "r²SCAN+rVV10", "program": "dft", "energy_above_hull_meV_per_atom": 0, "magnetic_order": "ferromagnetic", "kind_of_order_is_decided_in_this_method": false}, "notes_on_the_results": {"notes": ["The plasma frequency is 1.97 eV along a, 1.29 along c and 0.50 along b, with a root mean square of 1.39.", "The resistivity times λ is 29.5 × 10⁻¹⁶ Ω m² along a, 64.4 along c and 321 along b, with a harmonic mean of 57.0.", "The mean plasma frequency is 1.39 eV for the majority spin and 0.00 eV for the minority spin, which add in squares. In these sums the two spins have 0.45 and 0.00 states per eV and atom. With one relaxation time, the current's spin polarisation is 100%, in favour of the majority spin.", "The remaining notes are on the crystal's structure and ground state.", "The magnetic order is undecided, since the lowest states are too close to rank with confidence.", "Spin–orbit coupling takes the ground state's density of states at the Fermi level from 0.46 to 0.66 per eV per atom. So large a change may come from a sharp peak, and is then unreliable."]}, "run_times": {"this_property": ["r²SCAN+rVV10 single point with band energies, 5 runs (12 atoms, 288 k-points, spin-polarised): from 84 s (bands at 306 k-points) to 4.9 min (bands at 320 k-points) on 16 vCPUs, summing to 19 min.", "BoltzTraP2, band interpolation and Boltzmann transport, 3 runs (12 atoms, 10 bands): from 3 s (66 irreducible k-points) to 4 s (306 irreducible k-points) on 4 vCPUs (AMD EPYC), summing to 10 s.", "Together these used 5.2 vCPU-hours."]}}